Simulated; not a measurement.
{"formula": "CaLa2B10O19", "space_group": "C2", "property": "barrier to an ion's migration", "of": {"ion": "Ca", "charge": 2, "mechanism": "vacancy", "path": "the easiest"}, "method": {"name": "HSE06 in a supercell, on paths from nudged elastic bands in the learned potential PET-MAD", "program": "The DFT code, with UPET 0.3.1 and ASE 3.30 for the paths", "known_error": ""}, "notes": ["The barrier is the least energy, above the lowest form of one isolated vacancy, at which the hops that were found join into an endless path. The energy to make the vacancy, its binding to other defects, and zero-point motion are left out.", "The supercell has 96 atoms and repeats every 9.1 Å, with the crystal's lattice held. The vacancy is made by removing Ca²⁺, against a uniform background charge, so no polaron goes with it. The lattice is r²SCAN's, and HSE06's own could give another barrier. The potential has no notion of charge, so its own energies may be those of another charge.", "The potential's own figures come from structures that the learned potential PET-MAD relaxed and DFT didn't. The potential was trained on r²SCAN, and has no notion of charge.", "HSE06 samples the supercell's whole zone with one special k-point.", "The search follows a limited number of forms and hops, and can miss a lower path.", "Fixed settings of the search for hops, unless a run says otherwise: BFGS relaxes the defect's forms to 0.015 eV/Å or for 150 steps, whichever comes first. Each hop is first relaxed halfway along, in up to 5 of the roomiest ways past the atoms in between. Only hops that may bear on a barrier, and a few more, get a band, by one of those ways. Another way gets one only if its middle lies below that band's top, so a lower way can be missed. A band starts with 5 to 9 images between its ends, and has springs of 1 eV/Å² and the improved tangent. FIRE moves it to 0.3 eV/Å or for 25 steps, and then, with its top image climbing and looser limits for the others, to 0.04 eV/Å or for 80 steps. A band that passes a resting place is split there. A top image that hasn't settled is then moved on its own, by BFGS. A hop is given up if its ends relax to other places, if over 0.12 eV/Å is left on its top image, or if an atom jumps over 2.2 Å between images. In a larger cell BFGS relaxes each form and saddle to 0.01 eV/Å or for 110 steps, with a saddle kept from moving along its unstable mode, or along its band if none is found. It counts as lost there if its fastest atom's distance to one of its 4 nearest neighbours changes by over 0.3 Å. Any band still running 120 minutes into the search is stopped, and so is any relaxation at 180 minutes.", "Fixed settings of the denser bands in PET-MAD: up to 12 hops that still have no saddle, and may decide the easiest path or the barrier that was asked for, get such bands from two starts, and keep the lower. Those have 7 to 35 images between their ends, whatever number the run has set, and springs of 5 eV/Å². FIRE moves them whole for up to 250 steps, and only then do their top images climb, by BFGS. They are given up 220 minutes into the search, and in this potential the search's other two limits on time are 180 minutes longer than usual.", "Fixed settings of DFT's correction of a hop: it takes up to 10 quasi-Newton steps, which start from the potential's force constants and move no atom over 0.2 Å. They end once the next is predicted to change the energy by under 0.02 eV, or 0.06 after the last that is allowed, and that change is added. A saddle whose first forces reach 0.15 eV/Å (rms) is also tested by a step off it, if any step is left. HSE06 takes its own such steps after the semilocal functional's, from that one's geometry and force constants wherever it has settled the cell.", "The remaining notes are on the crystal's structure and ground state.", "The gap in r²SCAN is typically 20 to 30% too narrow, by our tests."], "caution": "Some of these results are doubtful; see the notes after them.", "structure": {"cell": {"a": 11.046, "b": 6.572, "c": 9.118, "beta": 91.44}, "sites": [["Ca", "2a", 0, -0.0035, 0], ["La", "4c", 0.1625, 0.184, 0.6417], ["B", "4c", 0.0384, 0.5083, 0.3383], ["B", "4c", 0.0663, 0.877, 0.3735], ["B", "4c", 0.1151, 0.7452, 0.7706], ["B", "4c", 0.1726, 0.1973, 0.2916], ["B", "4c", 0.2325, 0.2059, 0.0285], ["O", "2b", 0, 0.9503, 0.5], ["O", "4c", 0.0164, 0.8937, 0.7539], ["O", "4c", 0.0708, 0.3088, 0.366], ["O", "4c", 0.0728, 0.5389, 0.7231], ["O", "4c", 0.1104, 0.6629, 0.3872], ["O", "4c", 0.1451, 0.1838, 0.1354], ["O", "4c", 0.1488, 0.7398, 0.9273], ["O", "4c", 0.1772, 0.997, 0.363], ["O", "4c", 0.1943, 0.1853, 0.8886], ["O", "4c", 0.2164, 0.8092, 0.6809]], "relaxed_in": "r²SCAN", "starting_structure": "a measured one from the Crystallography Open Database"}, "values": {"barrier_eV": 3.23, "path_crosses_the_crystal": "along b", "hops_calculated_in_DFT": [{"between": "two Ca sites", "length_Å": 6.57, "direction": "along b", "saddle_above_the_lowest_form_eV": 3.23}], "neighbours_of_the_moving_ion": {"at_the_limiting_saddle": "3 O at 2.08 to 2.26 Å and 3 B at 2.53 to 2.91 Å", "nearest_other_atom_there": "O at 2.67 Å", "nearest_O_there_had_they_not_moved": "1.78 to 2.22 Å", "nearest_O_when_it_is_on_its_lattice_site": "8 at 2.35 to 2.70 Å"}, "by_the_learned_potential_alone": {"barrier_without_size_correction_eV": 3.08, "energies_along_the_limiting_hop_without_size_correction_eV": [0.0, 0.39, 1.97, 3.08, 2.51, 1.67, 1.45, 2.04, 1.47, 0.34, 0.0], "limiting_hop_bows_by_Å": 0.6}}, "ground_state": {"method": "r²SCAN", "program": "dft", "energy_above_hull_meV_per_atom": 0, "magnetic_order": "none"}, "notes_on_the_results": {"notes": ["The search tries no hop longer than 6.6 Å, and the 3.23 eV hop is nearly that long, so it may have missed a lower path.", "The barrier isn't corrected for the strain between the defect and its periodic copies, which is often worth 0.1 eV. The potential's correction, from a cell of 288 atoms (14.4 Å), wasn't applied, since not every form and saddle could be followed into that cell. By a sum over point charges, the charge's interaction with its copies makes the barrier too high by about 2.0 eV divided by the static permittivity, which wasn't calculated.", "In the potential, and before any correction for the cell's size, the limiting hop has a resting place on the way, 1.63 eV below the saddle.", "For comparison, r²SCAN by the DFT code puts the limiting saddle 3.30 eV above the same form of the vacancy, in the same supercell, where HSE06 has 3.23.", "On the vacancy as r²SCAN had relaxed it, HSE06 found forces of 0.13 eV/Å (rms), and took 1 step, which moved atoms by up to 0.04 Å. On the saddle as r²SCAN had relaxed it, HSE06 found forces of 0.13 eV/Å (rms), and took 1 step, which moved atoms by up to 0.05 Å.", "Of 2 candidate hops, the potential has a finished band for each. With no correction for the cell's size, it has the limiting hop's top at 3.08 eV. The lowest hop that this calculation left to the potential is one of 6.43 Å along ⟨110⟩, with its top at 4.85 eV by a path that bows 2.3 Å.", "The potential's own barrier is rough, as any over 3 eV is, since a potential learns few cells that are so squeezed.", "In the supercell the potential has 3.08 eV for the saddle that limits its own easiest path, and on the same structures, with no atom moved, a second potential, PET-OMat, has 3.20 eV."]}, "run_times": {"this_property": ["HSE06 single point (32 atoms, 16 k-points): 21 s on 16 vCPUs (AMD EPYC).", "r²SCAN single point (32 atoms, 16 k-points): 4 s on 16 vCPUs (AMD EPYC).", "The learned potential PET-MAD, relaxations and nudged elastic bands for a vacancy's hops, then single points of the smaller cell in PET-OMat (95 atoms, at least 2 paths, minima and saddles relaxed again with 287 atoms): 38 min on 16 vCPUs (AMD EPYC).", "The learned potential PET-MAD, finite-difference Hessian to precondition DFT's steps, 2 runs (95 atoms): 2.2 to 2.3 min each on 4 vCPUs (AMD EPYC).", "r²SCAN single point, 4 runs (95 atoms, 1 k-point, charged cell): 19 to 22 s each on 4 vCPUs (AMD EPYC), summing to 82 s.", "HSE06 single point, 4 runs (95 atoms, 1 k-point, charged cell): 41 to 48 s each on 16 vCPUs (AMD EPYC), summing to 2.9 min.", "Together these used 11 vCPU-hours."]}}